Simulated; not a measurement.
{"formula": "TiIrCuSn", "space_group": "F-43m", "property": "relaxed structure and formation energy", "method": {"name": "r²SCAN", "program": "dft", "known_error": "On alloys and other crystals with few anions or none in our tests, it missed measured formation enthalpies by 0.05 eV per atom and volumes by 1.5% on average. Its competing phases and elements may have used any of our builds. Put on one zero, their energies agreed within 0.13 meV per atom in nine of ten, but about one magnetic run in fifty ended in another state."}, "notes": ["A learned potential took the relaxation's first steps, and DFT finished it. No distortion of lower symmetry was looked for, except any that an order of spins or orbitals brings, so the crystal may be unstable against one.", "The values with spin–orbit coupling rest on a further run, with no atom moved. All the others leave it out.", "The hull is built from a list of measured and predicted phases of these elements, in the same method. Most of those were relaxed by a learned potential and then loosely by DFT, which in a few left the potential's cell as it was.", "In our tests the cohesive energies of 22 transition metals missed by 0.4 eV per atom on average, and a compound carries its elements' errors in proportion.", "Our list of phases has no other structure of this formula, so none was compared.", "In an intermetallic compound, boride, carbide or silicide of a transition metal, the gap in r²SCAN can be too wide as well as too narrow."], "caution": "Some of these results are doubtful; see the notes after them.", "values": {"formation_energy_eV_per_atom": -0.438, "energy_above_hull_meV_per_atom": 107, "cohesive_energy_eV_per_atom": 5.18, "band_gap_eV": 0.46, "gap_is_direct": false, "least_direct_gap_eV": 1.02, "density_g_per_cm3": 11.31, "volume_Å3_per_atom": 15.51, "magnetic_order": "none", "formation_energy_with_spin_orbit_eV_per_atom": -0.43, "band_gap_with_spin_orbit_eV": 0.46, "least_direct_gap_with_spin_orbit_eV": 0.98, "dimensions_of_bonding": 3, "is_polar": false, "nearest_neighbours_Å": {"Ir–Sn": 2.72, "Ti–Cu": 2.72, "Ti–Ir": 2.72}, "neighbours": {"Ti": "4 Cu at 2.72 Å, 4 Ir at 2.72 Å and 6 Sn at 3.14 Å", "Ir": "4 Ti at 2.72 Å, 4 Sn at 2.72 Å and 6 Cu at 3.14 Å", "Cu": "4 Ti at 2.72 Å, 4 Sn at 2.72 Å and 6 Ir at 3.14 Å", "Sn": "4 Ir at 2.72 Å, 4 Cu at 2.72 Å and 6 Ti at 3.14 Å"}, "lowest_mixture_of_other_formulas": [{"formula": "TiIrSn", "space_group": "Cm", "share_of_atoms": 0.75, "formation_energy_eV_per_atom": -0.726, "structure_is_by_analogy": true}, {"formula": "Cu", "share_of_atoms": 0.25}], "energy_above_that_mixture_meV_per_atom": 107}, "structure": {"cell": {"a": 6.284}, "sites": [["Ti", "4a", 0, 0, 0], ["Ir", "4c", 0.25, 0.25, 0.25], ["Cu", "4d", 0.75, 0.75, 0.75], ["Sn", "4b", 0.5, 0.5, 0.5]], "relaxed_in": "r²SCAN", "before_relaxation": {"source": "a calculated one from the Open Quantum Materials Database", "space_group": "F-43m", "cell": {"a": 6.321}, "sites": [["Ti", "4a", 0, 0, 0], ["Ir", "4c", 0.25, 0.25, 0.25], ["Cu", "4d", 0.75, 0.75, 0.75], ["Sn", "4b", 0.5, 0.5, 0.5]]}}, "notes_on_the_results": {"notes": ["With a gap as narrow as this crystal's, r²SCAN can put the wrong valley lowest, as it does in Ge.", "The formation energy is relative to ω-Ti (lower in r²SCAN than its usual form), fcc Ir, fcc Cu and grey Sn.", "No moments survive from a start with parallel spins.", "The band gap is indirect, from a point near k = (0.39, 0.39, 0.02) to X. The least direct gap lies at L. Here k is in the reciprocal axes of the conventional cell."]}, "run_times": {"relaxation_and_ground_state": ["The learned potential PET-MAD, first guess at the structure, which DFT may not use (4 atoms): 12 s on 4 vCPUs (AMD EPYC).", "r²SCAN single point, 4 runs (4 atoms): from 6 s (9×9×9 k-mesh) to 9 s (864 k-points) on 4 vCPUs (Intel Xeon), summing to 29 s.", "r²SCAN relaxation (4 atoms, 7×7×7 k-mesh, 4 steps): 9 s on 4 vCPUs (Intel Xeon).", "r²SCAN single point with band energies, 3 runs (4 atoms, 7×7×7 k-mesh): from 7 s (bands at 74 k-points) to 10 s (bands at 11 k-points) on 4 vCPUs (Intel Xeon), summing to 24 s.", "r²SCAN+SOC single point with band energies (4 atoms, 6×6×6 k-mesh, bands at 9 k-points): 12 s on 4 vCPUs (Intel Xeon).", "Together these used 5.7 vCPU-minutes."]}}